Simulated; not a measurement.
{"material": "amorphous Lu₀.₆Si₀.₄O₁.₇ on 4H-SiC", "family": "amorphous insulators on GaN and silicon carbide", "design": {"channel": "4H-SiC", "host": "Lu", "guest": "Si", "share": 0.4, "nitrogen": 0}, "what": "one periodic stack of amorphous Lu₀.₆Si₀.₄O₁.₇ and 4H-SiC(0001), with two interfaces", "formula": "Lu22C120H24O75Si135", "method": "Quenched from the melt with the learned potential PET-MAD, and partly relaxed in r²SCAN with the channel's inner planes held. The barriers use this stack's line-up, HSE06 edges for the channel, and dielectric-dependent PBE0 edges for the vibrating glass. The channel is two mirrored halves, whose backs are capped with hydrogen and face each other across a gap.", "check_against_measurements": {"summary": "Barriers for holes were compared with 18 photoemission values from three groups, mostly of simple oxides on GaN. A change of insulator within one group's values was 0.63 eV off, against 1.03 eV for predicting no change, but among the metal oxides alone it was hardly better than predicting no change. Barriers for electrons failed the same check (1.6 eV off, no better than no change), and oxynitrides, the interface's own dipole and the other properties are unchecked.", "properties": {"barrier for holes": {"bar": "missed, with an error in a change of 0.63 eV, where 0.5 was allowed and predicting no change gives 1.03", "least_change_taken_as_resolved": "0.65 eV"}}, "failed": {"barrier for electrons": "an error in a change of 1.63 eV, against a bar of 0.50 and 1.60 for predicting no change"}}, "known_limit": "Against 12 measured cases on GaN and SiC, ten of this method's conduction edges were within about 0.8 eV, as often high as low. MgO's was about 3 eV too low, and that of an oxide of Al and Ti 1.5 eV too high. So a change in the barrier for electrons between insulators was no better than predicting none.", "caveats": ["By our own rule, a cell is partly crystallised if its cations' strongest Bragg peak is over half a perfect crystal's. Glassy ones have 0.15 to 0.4 of it, and some lie between.", "The hybrid's gaps of these glasses can miss those of real films by about 2 eV either way. Silica's is 9.9 eV against a measured 8.9 (Afanas'ev and Stesmans, 2000), and MgO's barriers on GaN are 2.3 eV for holes and 0.1 for electrons, against a measured 1.2 and 2.8 (Supardan and colleagues, 2019)."], "quench_ps": 13.8, "partly_crystallised": false, "strongest_bragg_peak_of_the_cations": 0.374, "barriers_ev": {"electrons": 1.692, "holes": 1.962}, "r2scan_gap_at_one_k_point_ev": 2.51, "largest_force_left_ev_angstrom": 0.069, "structure_from_learned_potential": {"lattice_angstrom": [[9.228, 5.328, 0.0], [-9.228, 5.328, 0.0], [0.0, 0.0, 44.743]], "sites_fractional": [["Si", 0.9954, 0.4955, 0.6148], ["Si", 0.1623, 0.8303, 0.6101], ["Si", 0.9964, 0.9985, 0.6119], ["Si", 0.1618, 0.3358, 0.6124], ["Si", 0.3286, 0.6625, 0.6115], ["Si", 0.3325, 0.1659, 0.612], ["Si", 0.4952, 0.5029, 0.6125], ["Si", 0.6663, 0.8318, 0.6118], ["Si", 0.4943, 0.9945, 0.6123], ["Si", 0.6577, 0.3319, 0.614], ["Si", 0.8306, 0.6657, 0.6121], ["Si", 0.8289, 0.1639, 0.6134], ["C", 0.162, 0.663, 0.5983], ["C", 0.3303, 0.9977, 0.5978], ["C", 0.1642, 0.1663, 0.5998], ["C", 0.3286, 0.4992, 0.5975], ["C", 0.4981, 0.8301, 0.5988], ["C", 0.496, 0.3345, 0.5983], ["C", 0.6655, 0.666, 0.5979], ["C", 0.8309, 0.9992, 0.598], ["C", 0.6605, 0.1645, 0.6001], ["C", 0.8288, 0.4972, 0.6003], ["C", 0.9976, 0.8321, 0.5978], ["C", 0.9941, 0.3309, 0.5983], ["Si", 0.1655, 0.6652, 0.5561], ["Si", 0.3332, 0.9998, 0.5558], ["Si", 0.1661, 0.1668, 0.5566], ["Si", 0.3324, 0.5, 0.5559], ["Si", 0.4999, 0.8327, 0.5561], ["Si", 0.4996, 0.3338, 0.5563], ["Si", 0.6665, 0.6664, 0.556], ["Si", 0.8331, 0.0002, 0.5561], ["Si", 0.6655, 0.1665, 0.5569], ["Si", 0.8323, 0.4991, 0.557], ["Si", 0.9994, 0.833, 0.5557], ["Si", 0.9989, 0.3331, 0.5565], ["C", 0.1667, 0.5, 0.5423], ["C", 0.3333, 0.8333, 0.5423], ["C", 0.1667, 1.0, 0.5423], ["C", 0.3333, 0.3333, 0.5423], ["C", 0.5, 0.6667, 0.5423], ["C", 0.5, 0.1667, 0.5423], ["C", 0.6667, 0.5, 0.5423], ["C", 0.8333, 0.8333, 0.5423], ["C", 0.6667, 1.0, 0.5423], ["C", 0.8333, 0.3333, 0.5423], ["C", 0.0, 0.6667, 0.5423], ["C", 0.0, 0.1667, 0.5423], ["Si", 0.1667, 0.5, 0.4999], ["Si", 0.3333, 0.8333, 0.4999], ["Si", 0.1667, 1.0, 0.4999], ["Si", 0.3333, 0.3333, 0.4999], ["Si", 0.5, 0.6667, 0.4999], ["Si", 0.5, 0.1667, 0.4999], ["Si", 0.6667, 0.5, 0.4999], ["Si", 0.8333, 0.8333, 0.4999], ["Si", 0.6667, 1.0, 0.4999], ["Si", 0.8333, 0.3333, 0.4999], ["Si", 0.0, 0.6667, 0.4999], ["Si", 0.0, 0.1667, 0.4999], ["C", 0.1667, 0.6667, 0.4858], ["C", 0.3333, 0.0, 0.4858], ["C", 0.1667, 0.1667, 0.4858], ["C", 0.3333, 0.5, 0.4858], ["C", 0.5, 0.8333, 0.4858], ["C", 0.5, 0.3333, 0.4858], ["C", 0.6667, 0.6667, 0.4858], ["C", 0.8333, 0.0, 0.4858], ["C", 0.6667, 0.1667, 0.4858], ["C", 0.8333, 0.5, 0.4858], ["C", 0.0, 0.8333, 0.4858], ["C", 0.0, 0.3333, 0.4858], ["Si", 0.1667, 0.6667, 0.4437], ["Si", 0.3333, 0.0, 0.4437], ["Si", 0.1667, 0.1667, 0.4437], ["Si", 0.3333, 0.5, 0.4437], ["Si", 0.5, 0.8333, 0.4437], ["Si", 0.5, 0.3333, 0.4437], ["Si", 0.6667, 0.6667, 0.4437], ["Si", 0.8333, 0.0, 0.4437], ["Si", 0.6667, 0.1667, 0.4437], ["Si", 0.8333, 0.5, 0.4437], ["Si", 0.0, 0.8333, 0.4437], ["Si", 0.0, 0.3333, 0.4437], ["C", 1.0, 0.5, 0.4297], ["C", 0.1667, 0.8333, 0.4297], ["C", 0.0, 0.0, 0.4297], ["C", 0.1667, 0.3333, 0.4297], ["C", 0.3333, 0.6667, 0.4297], ["C", 0.3333, 0.1667, 0.4297], ["C", 0.5, 0.5, 0.4297], ["C", 0.6667, 0.8333, 0.4297], ["C", 0.5, 1.0, 0.4297], ["C", 0.6667, 0.3333, 0.4297], ["C", 0.8333, 0.6667, 0.4297], ["C", 0.8333, 0.1667, 0.4297], ["Si", 1.0, 0.5, 0.3874], ["Si", 0.1667, 0.8333, 0.3874], ["Si", 0.0, 0.0, 0.3874], ["Si", 0.1667, 0.3333, 0.3874], ["Si", 0.3333, 0.6667, 0.3874], ["Si", 0.3333, 0.1667, 0.3874], ["Si", 0.5, 0.5, 0.3874], ["Si", 0.6667, 0.8333, 0.3874], ["Si", 0.5, 1.0, 0.3874], ["Si", 0.6667, 0.3333, 0.3874], ["Si", 0.8333, 0.6667, 0.3874], ["Si", 0.8333, 0.1667, 0.3874], ["C", 0.1667, 0.6667, 0.3733], ["C", 0.3333, 0.0, 0.3733], ["C", 0.1667, 0.1667, 0.3733], ["C", 0.3333, 0.5, 0.3733], ["C", 0.5, 0.8333, 0.3733], ["C", 0.5, 0.3333, 0.3733], ["C", 0.6667, 0.6667, 0.3733], ["C", 0.8333, 0.0, 0.3733], ["C", 0.6667, 0.1667, 0.3733], ["C", 0.8333, 0.5, 0.3733], ["C", 0.0, 0.8333, 0.3733], ["C", 0.0, 0.3333, 0.3733], ["H", 0.1667, 0.6667, 0.3494], ["H", 0.3333, 0.0, 0.3494], ["H", 0.1667, 0.1667, 0.3494], ["H", 0.3333, 0.5, 0.3494], ["H", 0.5, 0.8333, 0.3494], ["H", 0.5, 0.3333, 0.3494], ["H", 0.6667, 0.6667, 0.3494], ["H", 0.8333, 0.0, 0.3494], ["H", 0.6667, 0.1667, 0.3494], ["H", 0.8333, 0.5, 0.3494], ["H", 0.0, 0.8333, 0.3494], ["H", 0.0, 0.3333, 0.3494], ["Si", 0.0027, 0.5041, 0.9987], ["Si", 0.1733, 0.8392, 0.9986], ["Si", 0.0086, 0.9981, 0.0019], ["Si", 0.167, 0.333, 0.9992], ["Si", 0.3421, 0.6727, 0.9999], ["Si", 0.3395, 0.1707, 0.0004], ["Si", 0.5023, 0.5014, 0.0024], ["Si", 0.6623, 0.8295, 0.0025], ["Si", 0.5037, 0.0012, 0.0017], ["Si", 0.6686, 0.3353, 0.0015], ["Si", 0.8342, 0.6693, 0.9986], ["Si", 0.8329, 0.1719, 0.0013], ["C", 0.1712, 0.6697, 0.0124], ["C", 0.3375, 0.0041, 0.014], ["C", 0.1718, 0.1696, 0.0139], ["C", 0.3336, 0.5006, 0.0134], ["C", 0.5024, 0.8362, 0.0163], ["C", 0.5026, 0.3353, 0.0155], ["C", 0.6686, 0.6673, 0.0148], ["C", 0.8358, 0.0007, 0.0129], ["C", 0.6673, 0.1694, 0.0152], ["C", 0.8357, 0.5028, 0.0132], ["C", 0.0027, 0.8303, 0.0146], ["C", 0.0027, 0.3369, 0.0135], ["Si", 0.1672, 0.6672, 0.0555], ["Si", 0.3336, 0.0006, 0.0563], ["Si", 0.168, 0.1675, 0.0564], ["Si", 0.3328, 0.5, 0.0562], ["Si", 0.5, 0.8336, 0.0574], ["Si", 0.5002, 0.3333, 0.0571], ["Si", 0.6674, 0.6668, 0.0568], ["Si", 0.8337, 0.0001, 0.0562], ["Si", 0.6666, 0.1672, 0.057], ["Si", 0.8341, 0.501, 0.056], ["Si", 0.0004, 0.8321, 0.0563], ["Si", 0.0009, 0.3345, 0.0561], ["C", 0.1667, 0.5, 0.0702], ["C", 0.3333, 0.8333, 0.0702], ["C", 0.1667, 1.0, 0.0702], ["C", 0.3333, 0.3333, 0.0702], ["C", 0.5, 0.6667, 0.0702], ["C", 0.5, 0.1667, 0.0702], ["C", 0.6667, 0.5, 0.0702], ["C", 0.8333, 0.8333, 0.0702], ["C", 0.6667, 1.0, 0.0702], ["C", 0.8333, 0.3333, 0.0702], ["C", 0.0, 0.6667, 0.0702], ["C", 0.0, 0.1667, 0.0702], ["Si", 0.1667, 0.5, 0.1125], ["Si", 0.3333, 0.8333, 0.1125], ["Si", 0.1667, 1.0, 0.1125], ["Si", 0.3333, 0.3333, 0.1125], ["Si", 0.5, 0.6667, 0.1125], ["Si", 0.5, 0.1667, 0.1125], ["Si", 0.6667, 0.5, 0.1125], ["Si", 0.8333, 0.8333, 0.1125], ["Si", 0.6667, 1.0, 0.1125], ["Si", 0.8333, 0.3333, 0.1125], ["Si", 0.0, 0.6667, 0.1125], ["Si", 0.0, 0.1667, 0.1125], ["C", 0.1667, 0.6667, 0.1266], ["C", 0.3333, 0.0, 0.1266], ["C", 0.1667, 0.1667, 0.1266], ["C", 0.3333, 0.5, 0.1266], ["C", 0.5, 0.8333, 0.1266], ["C", 0.5, 0.3333, 0.1266], ["C", 0.6667, 0.6667, 0.1266], ["C", 0.8333, 0.0, 0.1266], ["C", 0.6667, 0.1667, 0.1266], ["C", 0.8333, 0.5, 0.1266], ["C", 0.0, 0.8333, 0.1266], ["C", 0.0, 0.3333, 0.1266], ["Si", 0.1667, 0.6667, 0.1688], ["Si", 0.3333, 0.0, 0.1688], ["Si", 0.1667, 0.1667, 0.1688], ["Si", 0.3333, 0.5, 0.1688], ["Si", 0.5, 0.8333, 0.1688], ["Si", 0.5, 0.3333, 0.1688], ["Si", 0.6667, 0.6667, 0.1688], ["Si", 0.8333, 0.0, 0.1688], ["Si", 0.6667, 0.1667, 0.1688], ["Si", 0.8333, 0.5, 0.1688], ["Si", 0.0, 0.8333, 0.1688], ["Si", 0.0, 0.3333, 0.1688], ["C", 1.0, 0.5, 0.1828], ["C", 0.1667, 0.8333, 0.1828], ["C", 0.0, 0.0, 0.1828], ["C", 0.1667, 0.3333, 0.1828], ["C", 0.3333, 0.6667, 0.1828], ["C", 0.3333, 0.1667, 0.1828], ["C", 0.5, 0.5, 0.1828], ["C", 0.6667, 0.8333, 0.1828], ["C", 0.5, 1.0, 0.1828], ["C", 0.6667, 0.3333, 0.1828], ["C", 0.8333, 0.6667, 0.1828], ["C", 0.8333, 0.1667, 0.1828], ["Si", 1.0, 0.5, 0.2251], ["Si", 0.1667, 0.8333, 0.2251], ["Si", 0.0, 0.0, 0.2251], ["Si", 0.1667, 0.3333, 0.2251], ["Si", 0.3333, 0.6667, 0.2251], ["Si", 0.3333, 0.1667, 0.2251], ["Si", 0.5, 0.5, 0.2251], ["Si", 0.6667, 0.8333, 0.2251], ["Si", 0.5, 1.0, 0.2251], ["Si", 0.6667, 0.3333, 0.2251], ["Si", 0.8333, 0.6667, 0.2251], ["Si", 0.8333, 0.1667, 0.2251], ["C", 0.1667, 0.6667, 0.2392], ["C", 0.3333, 0.0, 0.2392], ["C", 0.1667, 0.1667, 0.2392], ["C", 0.3333, 0.5, 0.2392], ["C", 0.5, 0.8333, 0.2392], ["C", 0.5, 0.3333, 0.2392], ["C", 0.6667, 0.6667, 0.2392], ["C", 0.8333, 0.0, 0.2392], ["C", 0.6667, 0.1667, 0.2392], ["C", 0.8333, 0.5, 0.2392], ["C", 0.0, 0.8333, 0.2392], ["C", 0.0, 0.3333, 0.2392], ["H", 0.1667, 0.6667, 0.2631], ["H", 0.3333, 0.0, 0.2631], ["H", 0.1667, 0.1667, 0.2631], ["H", 0.3333, 0.5, 0.2631], ["H", 0.5, 0.8333, 0.2631], ["H", 0.5, 0.3333, 0.2631], ["H", 0.6667, 0.6667, 0.2631], ["H", 0.8333, 0.0, 0.2631], ["H", 0.6667, 0.1667, 0.2631], ["H", 0.8333, 0.5, 0.2631], ["H", 0.0, 0.8333, 0.2631], ["H", 0.0, 0.3333, 0.2631], ["Si", 0.0218, 0.5252, 0.926], ["Si", 0.8444, 0.9154, 0.8032], ["O", 0.6313, 0.3256, 0.6506], ["O", 0.1731, 0.8252, 0.6479], ["Si", 0.1976, 0.156, 0.8875], ["O", 0.4859, 0.5187, 0.6477], ["O", 0.433, 0.3444, 0.6913], ["O", 0.6942, 0.582, 0.8772], ["Lu", 0.737, 0.1902, 0.9201], ["Si", 0.8392, 0.4854, 0.7326], ["Si", 0.7964, 0.5913, 0.848], ["O", 0.2764, 0.5533, 0.7232], ["Si", 0.4321, 0.6646, 0.7388], ["Lu", 0.4902, 0.9666, 0.7205], ["Lu", 0.1106, 0.5439, 0.7552], ["O", 0.0731, 0.6826, 0.9137], ["O", 0.0582, 0.3304, 0.8222], ["O", 0.5114, 0.4885, 0.9655], ["Si", 0.8277, 0.8323, 0.6617], ["O", 0.0184, 0.9783, 0.8069], ["O", 0.2476, 0.2374, 0.7494], ["O", 0.882, 0.4094, 0.9068], ["O", 0.4933, 0.6618, 0.8923], ["O", 0.759, 0.8636, 0.8356], ["Lu", 0.9601, 0.3134, 0.6785], ["O", 0.8361, 0.8511, 0.9123], ["O", 0.6518, 0.9543, 0.9218], ["O", 0.82, 0.1734, 0.9654], ["O", 0.9685, 0.185, 0.9184], ["O", 0.5109, 0.9899, 0.9652], ["O", 0.8267, 0.6766, 0.9622], ["O", 0.1473, 0.5413, 0.8563], ["Lu", 0.847, 0.0003, 0.947], ["O", 0.9948, 0.4914, 0.6508], ["O", 0.4059, 0.7831, 0.7581], ["O", 0.8618, 0.3619, 0.7165], ["O", 0.8249, 0.1573, 0.6494], ["O", 0.3857, 0.8242, 0.9209], ["O", 0.9935, 0.5033, 0.9622], ["Lu", 0.7989, 0.2128, 0.7665], ["O", 0.0275, 0.3303, 0.7629], ["Si", 0.4631, 0.1292, 0.7881], ["Lu", 0.0854, 0.1943, 0.7853], ["Lu", 0.07, 0.8238, 0.6939], ["O", 0.4225, 0.0678, 0.7535], ["O", 0.4921, 0.5765, 0.7576], ["O", 0.0579, 0.0753, 0.8655], ["Si", 0.127, 0.1473, 0.7225], ["O", 0.4641, 0.9613, 0.6492], ["O", 0.3224, 0.676, 0.6494], ["O", 0.5426, 0.1681, 0.9055], ["Si", 0.5123, 0.3446, 0.9512], ["O", 0.7706, 0.4245, 0.8488], ["O", 0.9574, 0.7239, 0.8469], ["Lu", 0.8339, 0.9895, 0.8753], ["O", 0.9857, 0.6433, 0.7253], ["O", 0.6819, 0.5786, 0.8223], ["O", 0.5367, 0.4017, 0.9177], ["Lu", 0.3405, 0.9898, 0.9157], ["O", 0.2731, 0.8912, 0.8728], ["Lu", 0.3241, 0.4598, 0.6808], ["Si", 0.1267, 0.322, 0.927], ["O", 0.237, 0.3052, 0.9049], ["O", 0.2068, 0.6116, 0.7993], ["O", 0.5464, 0.7717, 0.7139], ["O", 0.165, 0.0316, 0.9125], ["O", 0.3458, 0.1596, 0.6483], ["O", 0.8393, 0.6924, 0.6491], ["Si", 0.4829, 0.2482, 0.671], ["O", 0.7689, 0.7899, 0.7772], ["O", 0.325, 0.0089, 0.8084], ["O", 0.1851, 0.8606, 0.963], ["O", 0.2862, 0.8224, 0.6961], ["O", 0.8551, 0.8314, 0.6969], ["O", 0.1605, 0.3541, 0.6483], ["Lu", 0.3158, 0.7168, 0.8804], ["O", 0.6502, 0.3316, 0.9643], ["O", 0.7883, 0.1569, 0.8739], ["O", 0.9778, 0.9729, 0.6487], ["Lu", 0.1459, 0.9367, 0.8418], ["O", 0.3473, 0.4925, 0.8279], ["Si", 0.3169, 0.8189, 0.6612], ["O", 0.1632, 0.3243, 0.9625], ["Lu", 0.6352, 0.6417, 0.9201], ["O", 0.1719, 0.035, 0.7083], ["O", 0.5077, 0.298, 0.7848], ["O", 0.0183, 0.9908, 0.966], ["Lu", 0.0094, 0.8223, 0.9332], ["O", 0.8413, 0.0599, 0.7916], ["Lu", 0.7672, 0.8933, 0.7345], ["Si", 0.1983, 0.4952, 0.8252], ["O", 0.1156, 0.262, 0.7006], ["O", 0.7073, 0.0546, 0.7333], ["Lu", 0.4508, 0.2677, 0.734], ["O", 0.9829, 0.0587, 0.7429], ["O", 0.592, 0.0966, 0.797], ["O", 0.3348, 0.1882, 0.8666], ["O", 0.5041, 0.1564, 0.6976], ["Lu", 0.5592, 0.3235, 0.8755], ["Lu", 0.4046, 0.8521, 0.803], ["Lu", 0.9256, 0.3639, 0.8584], ["O", 0.3819, 0.697, 0.9646], ["Lu", 0.6514, 0.5421, 0.7765], ["O", 0.456, 0.7899, 0.8416], ["Lu", 0.5472, 0.6541, 0.8467], ["Si", 0.5077, 0.8523, 0.9457], ["O", 0.1451, 0.4791, 0.919], ["O", 0.6798, 0.4697, 0.7318], ["O", 0.6436, 0.8199, 0.9652], ["O", 0.8592, 0.4615, 0.7686], ["O", 0.6867, 0.8334, 0.6488], ["O", 0.3684, 0.1961, 0.9631]]}, "structure_after_r2scan": {"lattice_angstrom": [[9.228, 5.328, 0.0], [-9.228, 5.328, 0.0], [0.0, 0.0, 44.743]], "sites_fractional": [["Si", 0.9959, 0.4955, 0.6144], ["Si", 0.1629, 0.83, 0.61], ["Si", 0.9966, 0.9977, 0.6119], ["Si", 0.1624, 0.3355, 0.6121], ["Si", 0.3293, 0.6626, 0.6113], ["Si", 0.3336, 0.1655, 0.6118], ["Si", 0.4959, 0.5019, 0.6121], ["Si", 0.6667, 0.8313, 0.6117], ["Si", 0.4949, 0.9942, 0.612], ["Si", 0.6585, 0.3315, 0.6135], ["Si", 0.8305, 0.6651, 0.612], ["Si", 0.8294, 0.1633, 0.6133], ["C", 0.1626, 0.663, 0.5981], ["C", 0.3305, 0.9975, 0.5977], ["C", 0.1647, 0.1657, 0.5999], ["C", 0.3292, 0.4991, 0.5974], ["C", 0.499, 0.8301, 0.5986], ["C", 0.4966, 0.3338, 0.598], ["C", 0.6656, 0.6655, 0.5978], ["C", 0.8313, 0.999, 0.5979], ["C", 0.6613, 0.1642, 0.5999], ["C", 0.8292, 0.4972, 0.6001], ["C", 0.9981, 0.8316, 0.5979], ["C", 0.9946, 0.3305, 0.5982], ["Si", 0.1655, 0.665, 0.5561], ["Si", 0.3332, 0.9998, 0.5558], ["Si", 0.1662, 0.1666, 0.5567], ["Si", 0.3324, 0.5, 0.5559], ["Si", 0.5002, 0.8326, 0.5562], ["Si", 0.4996, 0.3337, 0.5563], ["Si", 0.6665, 0.6662, 0.5561], ["Si", 0.8332, 0.0001, 0.5562], ["Si", 0.6656, 0.1663, 0.5569], ["Si", 0.8323, 0.4991, 0.557], ["Si", 0.9996, 0.8329, 0.5559], ["Si", 0.9989, 0.333, 0.5565], ["C", 0.1667, 0.5, 0.5423], ["C", 0.3333, 0.8333, 0.5423], ["C", 0.1667, 1.0, 0.5423], ["C", 0.3333, 0.3333, 0.5423], ["C", 0.5, 0.6667, 0.5423], ["C", 0.5, 0.1667, 0.5423], ["C", 0.6667, 0.5, 0.5423], ["C", 0.8333, 0.8333, 0.5423], ["C", 0.6667, 1.0, 0.5423], ["C", 0.8333, 0.3333, 0.5423], ["C", 0.0, 0.6667, 0.5423], ["C", 0.0, 0.1667, 0.5423], ["Si", 0.1667, 0.5, 0.4999], ["Si", 0.3333, 0.8333, 0.4999], ["Si", 0.1667, 1.0, 0.4999], ["Si", 0.3333, 0.3333, 0.4999], ["Si", 0.5, 0.6667, 0.4999], ["Si", 0.5, 0.1667, 0.4999], ["Si", 0.6667, 0.5, 0.4999], ["Si", 0.8333, 0.8333, 0.4999], ["Si", 0.6667, 1.0, 0.4999], ["Si", 0.8333, 0.3333, 0.4999], ["Si", 0.0, 0.6667, 0.4999], ["Si", 0.0, 0.1667, 0.4999], ["C", 0.1667, 0.6667, 0.4858], ["C", 0.3333, 0.0, 0.4858], ["C", 0.1667, 0.1667, 0.4858], ["C", 0.3333, 0.5, 0.4858], ["C", 0.5, 0.8333, 0.4858], ["C", 0.5, 0.3333, 0.4858], ["C", 0.6667, 0.6667, 0.4858], ["C", 0.8333, 0.0, 0.4858], ["C", 0.6667, 0.1667, 0.4858], ["C", 0.8333, 0.5, 0.4858], ["C", 0.0, 0.8333, 0.4858], ["C", 0.0, 0.3333, 0.4858], ["Si", 0.1667, 0.6667, 0.4437], ["Si", 0.3333, 0.0, 0.4437], ["Si", 0.1667, 0.1667, 0.4437], ["Si", 0.3333, 0.5, 0.4437], ["Si", 0.5, 0.8333, 0.4437], ["Si", 0.5, 0.3333, 0.4437], ["Si", 0.6667, 0.6667, 0.4437], ["Si", 0.8333, 0.0, 0.4437], ["Si", 0.6667, 0.1667, 0.4437], ["Si", 0.8333, 0.5, 0.4437], ["Si", 0.0, 0.8333, 0.4437], ["Si", 0.0, 0.3333, 0.4437], ["C", 1.0, 0.5, 0.4297], ["C", 0.1667, 0.8333, 0.4297], ["C", 0.0, 0.0, 0.4297], ["C", 0.1667, 0.3333, 0.4297], ["C", 0.3333, 0.6667, 0.4297], ["C", 0.3333, 0.1667, 0.4297], ["C", 0.5, 0.5, 0.4297], ["C", 0.6667, 0.8333, 0.4297], ["C", 0.5, 1.0, 0.4297], ["C", 0.6667, 0.3333, 0.4297], ["C", 0.8333, 0.6667, 0.4297], ["C", 0.8333, 0.1667, 0.4297], ["Si", 1.0, 0.5, 0.3874], ["Si", 0.1667, 0.8333, 0.3874], ["Si", 0.0, 0.0, 0.3874], ["Si", 0.1667, 0.3333, 0.3874], ["Si", 0.3333, 0.6667, 0.3874], ["Si", 0.3333, 0.1667, 0.3874], ["Si", 0.5, 0.5, 0.3874], ["Si", 0.6667, 0.8333, 0.3874], ["Si", 0.5, 1.0, 0.3874], ["Si", 0.6667, 0.3333, 0.3874], ["Si", 0.8333, 0.6667, 0.3874], ["Si", 0.8333, 0.1667, 0.3874], ["C", 0.1667, 0.6667, 0.3733], ["C", 0.3333, 0.0, 0.3733], ["C", 0.1667, 0.1667, 0.3733], ["C", 0.3333, 0.5, 0.3733], ["C", 0.5, 0.8333, 0.3733], ["C", 0.5, 0.3333, 0.3733], ["C", 0.6667, 0.6667, 0.3733], ["C", 0.8333, 0.0, 0.3733], ["C", 0.6667, 0.1667, 0.3733], ["C", 0.8333, 0.5, 0.3733], ["C", 0.0, 0.8333, 0.3733], ["C", 0.0, 0.3333, 0.3733], ["H", 0.1667, 0.6667, 0.3494], ["H", 0.3333, 0.0, 0.3494], ["H", 0.1667, 0.1667, 0.3494], ["H", 0.3333, 0.5, 0.3494], ["H", 0.5, 0.8333, 0.3494], ["H", 0.5, 0.3333, 0.3494], ["H", 0.6667, 0.6667, 0.3494], ["H", 0.8333, 0.0, 0.3494], ["H", 0.6667, 0.1667, 0.3494], ["H", 0.8333, 0.5, 0.3494], ["H", 0.0, 0.8333, 0.3494], ["H", 0.0, 0.3333, 0.3494], ["Si", 0.0027, 0.5035, 0.9987], ["Si", 0.1737, 0.8388, 0.9984], ["Si", 0.0091, 0.9981, 0.0016], ["Si", 0.1667, 0.3326, 0.9992], ["Si", 0.3415, 0.6715, 0.9998], ["Si", 0.3389, 0.17, 0.0002], ["Si", 0.5022, 0.501, 0.002], ["Si", 0.6619, 0.8289, 0.0024], ["Si", 0.5033, 0.0005, 0.0015], ["Si", 0.6687, 0.3345, 0.0012], ["Si", 0.834, 0.6685, 0.9986], ["Si", 0.8328, 0.1716, 0.0011], ["C", 0.171, 0.6691, 0.0124], ["C", 0.3376, 0.0037, 0.0138], ["C", 0.1717, 0.1694, 0.0138], ["C", 0.3336, 0.4998, 0.0133], ["C", 0.502, 0.8357, 0.0162], ["C", 0.5026, 0.3349, 0.0153], ["C", 0.6683, 0.6668, 0.0147], ["C", 0.836, 0.0004, 0.0128], ["C", 0.667, 0.1687, 0.015], ["C", 0.8356, 0.502, 0.0131], ["C", 0.003, 0.8303, 0.0144], ["C", 0.0026, 0.3365, 0.0135], ["Si", 0.1672, 0.6671, 0.0554], ["Si", 0.3337, 0.0006, 0.0561], ["Si", 0.1681, 0.1674, 0.0562], ["Si", 0.3327, 0.4998, 0.056], ["Si", 0.4999, 0.8336, 0.0573], ["Si", 0.5002, 0.3332, 0.0569], ["Si", 0.6672, 0.6665, 0.0567], ["Si", 0.8337, 0.9999, 0.056], ["Si", 0.6664, 0.1671, 0.0568], ["Si", 0.834, 0.5007, 0.0558], ["Si", 0.0004, 0.8318, 0.0561], ["Si", 0.0008, 0.3344, 0.056], ["C", 0.1667, 0.5, 0.0702], ["C", 0.3333, 0.8333, 0.0702], ["C", 0.1667, 1.0, 0.0702], ["C", 0.3333, 0.3333, 0.0702], ["C", 0.5, 0.6667, 0.0702], ["C", 0.5, 0.1667, 0.0702], ["C", 0.6667, 0.5, 0.0702], ["C", 0.8333, 0.8333, 0.0702], ["C", 0.6667, 1.0, 0.0702], ["C", 0.8333, 0.3333, 0.0702], ["C", 0.0, 0.6667, 0.0702], ["C", 0.0, 0.1667, 0.0702], ["Si", 0.1667, 0.5, 0.1125], ["Si", 0.3333, 0.8333, 0.1125], ["Si", 0.1667, 1.0, 0.1125], ["Si", 0.3333, 0.3333, 0.1125], ["Si", 0.5, 0.6667, 0.1125], ["Si", 0.5, 0.1667, 0.1125], ["Si", 0.6667, 0.5, 0.1125], ["Si", 0.8333, 0.8333, 0.1125], ["Si", 0.6667, 1.0, 0.1125], ["Si", 0.8333, 0.3333, 0.1125], ["Si", 0.0, 0.6667, 0.1125], ["Si", 0.0, 0.1667, 0.1125], ["C", 0.1667, 0.6667, 0.1266], ["C", 0.3333, 0.0, 0.1266], ["C", 0.1667, 0.1667, 0.1266], ["C", 0.3333, 0.5, 0.1266], ["C", 0.5, 0.8333, 0.1266], ["C", 0.5, 0.3333, 0.1266], ["C", 0.6667, 0.6667, 0.1266], ["C", 0.8333, 0.0, 0.1266], ["C", 0.6667, 0.1667, 0.1266], ["C", 0.8333, 0.5, 0.1266], ["C", 0.0, 0.8333, 0.1266], ["C", 0.0, 0.3333, 0.1266], ["Si", 0.1667, 0.6667, 0.1688], ["Si", 0.3333, 0.0, 0.1688], ["Si", 0.1667, 0.1667, 0.1688], ["Si", 0.3333, 0.5, 0.1688], ["Si", 0.5, 0.8333, 0.1688], ["Si", 0.5, 0.3333, 0.1688], ["Si", 0.6667, 0.6667, 0.1688], ["Si", 0.8333, 0.0, 0.1688], ["Si", 0.6667, 0.1667, 0.1688], ["Si", 0.8333, 0.5, 0.1688], ["Si", 0.0, 0.8333, 0.1688], ["Si", 0.0, 0.3333, 0.1688], ["C", 1.0, 0.5, 0.1828], ["C", 0.1667, 0.8333, 0.1828], ["C", 0.0, 0.0, 0.1828], ["C", 0.1667, 0.3333, 0.1828], ["C", 0.3333, 0.6667, 0.1828], ["C", 0.3333, 0.1667, 0.1828], ["C", 0.5, 0.5, 0.1828], ["C", 0.6667, 0.8333, 0.1828], ["C", 0.5, 1.0, 0.1828], ["C", 0.6667, 0.3333, 0.1828], ["C", 0.8333, 0.6667, 0.1828], ["C", 0.8333, 0.1667, 0.1828], ["Si", 1.0, 0.5, 0.2251], ["Si", 0.1667, 0.8333, 0.2251], ["Si", 0.0, 0.0, 0.2251], ["Si", 0.1667, 0.3333, 0.2251], ["Si", 0.3333, 0.6667, 0.2251], ["Si", 0.3333, 0.1667, 0.2251], ["Si", 0.5, 0.5, 0.2251], ["Si", 0.6667, 0.8333, 0.2251], ["Si", 0.5, 1.0, 0.2251], ["Si", 0.6667, 0.3333, 0.2251], ["Si", 0.8333, 0.6667, 0.2251], ["Si", 0.8333, 0.1667, 0.2251], ["C", 0.1667, 0.6667, 0.2392], ["C", 0.3333, 0.0, 0.2392], ["C", 0.1667, 0.1667, 0.2392], ["C", 0.3333, 0.5, 0.2392], ["C", 0.5, 0.8333, 0.2392], ["C", 0.5, 0.3333, 0.2392], ["C", 0.6667, 0.6667, 0.2392], ["C", 0.8333, 0.0, 0.2392], ["C", 0.6667, 0.1667, 0.2392], ["C", 0.8333, 0.5, 0.2392], ["C", 0.0, 0.8333, 0.2392], ["C", 0.0, 0.3333, 0.2392], ["H", 0.1667, 0.6667, 0.2631], ["H", 0.3333, 0.0, 0.2631], ["H", 0.1667, 0.1667, 0.2631], ["H", 0.3333, 0.5, 0.2631], ["H", 0.5, 0.8333, 0.2631], ["H", 0.5, 0.3333, 0.2631], ["H", 0.6667, 0.6667, 0.2631], ["H", 0.8333, 0.0, 0.2631], ["H", 0.6667, 0.1667, 0.2631], ["H", 0.8333, 0.5, 0.2631], ["H", 0.0, 0.8333, 0.2631], ["H", 0.0, 0.3333, 0.2631], ["Si", 0.0223, 0.5248, 0.9261], ["Si", 0.8526, 0.9162, 0.8036], ["O", 0.634, 0.326, 0.6501], ["O", 0.1749, 0.8246, 0.6478], ["Si", 0.1954, 0.1542, 0.8873], ["O", 0.4869, 0.5162, 0.6472], ["O", 0.4405, 0.3452, 0.6914], ["O", 0.6961, 0.5781, 0.8769], ["Lu", 0.735, 0.1891, 0.9207], ["Si", 0.847, 0.4874, 0.7323], ["Si", 0.8001, 0.5885, 0.8481], ["O", 0.2849, 0.5543, 0.722], ["Si", 0.4389, 0.6686, 0.7378], ["Lu", 0.4975, 0.9691, 0.7203], ["Lu", 0.1184, 0.5455, 0.7545], ["O", 0.0739, 0.6823, 0.9135], ["O", 0.0586, 0.3292, 0.822], ["O", 0.5118, 0.4874, 0.9651], ["Si", 0.8272, 0.8309, 0.662], ["O", 0.0265, 0.9783, 0.8071], ["O", 0.2558, 0.2405, 0.7489], ["O", 0.8813, 0.4087, 0.9073], ["O", 0.4992, 0.6631, 0.891], ["O", 0.7631, 0.8613, 0.8353], ["Lu", 0.9657, 0.3145, 0.6778], ["O", 0.8363, 0.8484, 0.912], ["O", 0.652, 0.953, 0.9215], ["O", 0.82, 0.1718, 0.9652], ["O", 0.9675, 0.1844, 0.9181], ["O", 0.5104, 0.9882, 0.9648], ["O", 0.8269, 0.6757, 0.9622], ["O", 0.1536, 0.5398, 0.8563], ["Lu", 0.8477, 0.9992, 0.9469], ["O", 0.995, 0.4906, 0.6504], ["O", 0.4033, 0.7797, 0.7575], ["O", 0.8724, 0.3668, 0.7161], ["O", 0.8264, 0.1572, 0.6492], ["O", 0.3869, 0.8201, 0.9208], ["O", 0.9948, 0.5036, 0.9622], ["Lu", 0.8061, 0.216, 0.7682], ["O", 0.0368, 0.3325, 0.7629], ["Si", 0.4694, 0.1307, 0.7886], ["Lu", 0.0947, 0.1964, 0.7853], ["Lu", 0.0723, 0.8258, 0.6934], ["O", 0.431, 0.0687, 0.7539], ["O", 0.5048, 0.5855, 0.7564], ["O", 0.0549, 0.0769, 0.8655], ["Si", 0.1343, 0.1487, 0.7224], ["O", 0.4645, 0.9611, 0.6488], ["O", 0.3239, 0.6764, 0.6492], ["O", 0.54, 0.1635, 0.9055], ["Si", 0.5112, 0.3428, 0.9508], ["O", 0.7746, 0.4219, 0.8488], ["O", 0.9609, 0.7221, 0.8468], ["Lu", 0.8282, 0.9856, 0.8757], ["O", 0.9906, 0.6469, 0.725], ["O", 0.6879, 0.577, 0.8219], ["O", 0.535, 0.3973, 0.9171], ["Lu", 0.34, 0.9854, 0.9168], ["O", 0.2809, 0.8928, 0.8725], ["Lu", 0.3275, 0.4564, 0.6803], ["Si", 0.1253, 0.3201, 0.9272], ["O", 0.2365, 0.302, 0.9055], ["O", 0.209, 0.6101, 0.7992], ["O", 0.5536, 0.7816, 0.7136], ["O", 0.1632, 0.0253, 0.9111], ["O", 0.3494, 0.1607, 0.6482], ["O", 0.8384, 0.6914, 0.649], ["Si", 0.4872, 0.2479, 0.6708], ["O", 0.7793, 0.7913, 0.7775], ["O", 0.3289, 0.0112, 0.8087], ["O", 0.1863, 0.8605, 0.9626], ["O", 0.2903, 0.8241, 0.6961], ["O", 0.8564, 0.8325, 0.6972], ["O", 0.162, 0.3552, 0.648], ["Lu", 0.3222, 0.7179, 0.8796], ["O", 0.6493, 0.33, 0.9638], ["O", 0.7859, 0.1556, 0.8741], ["O", 0.9771, 0.9712, 0.6487], ["Lu", 0.1495, 0.9383, 0.8427], ["O", 0.349, 0.4881, 0.8264], ["Si", 0.319, 0.8192, 0.6614], ["O", 0.1621, 0.3235, 0.9626], ["Lu", 0.6367, 0.6389, 0.9196], ["O", 0.1794, 0.0372, 0.7079], ["O", 0.5147, 0.3001, 0.7846], ["O", 0.0199, 0.9912, 0.9657], ["Lu", 0.008, 0.82, 0.9334], ["O", 0.8496, 0.06, 0.7916], ["Lu", 0.7739, 0.8973, 0.7355], ["Si", 0.2003, 0.493, 0.825], ["O", 0.1215, 0.261, 0.7002], ["O", 0.7135, 0.0593, 0.7347], ["Lu", 0.4588, 0.2676, 0.734], ["O", 0.9911, 0.0597, 0.7429], ["O", 0.5981, 0.0989, 0.7978], ["O", 0.3321, 0.1873, 0.866], ["O", 0.5094, 0.1557, 0.697], ["Lu", 0.5585, 0.3172, 0.875], ["Lu", 0.4028, 0.8492, 0.8026], ["Lu", 0.9294, 0.3615, 0.8592], ["O", 0.3816, 0.6949, 0.9646], ["Lu", 0.6608, 0.5456, 0.7758], ["O", 0.4589, 0.7853, 0.8401], ["Lu", 0.5494, 0.6491, 0.8455], ["Si", 0.5083, 0.8499, 0.9458], ["O", 0.1444, 0.4773, 0.9186], ["O", 0.6863, 0.4689, 0.7315], ["O", 0.6428, 0.8195, 0.965], ["O", 0.8674, 0.4638, 0.7684], ["O", 0.687, 0.8323, 0.6487], ["O", 0.3673, 0.195, 0.9627]]}, "definitions": "The barrier for holes is the channel's valence edge less the insulator's, and that for electrons is the insulator's conduction edge less the channel's. By our own rule, the glass's valence edge passes over one filled level for every 20 anions, which in oxides usually puts it 0.2 to 0.7 eV under the highest, and with nitrogen can put it further. Its conduction edge passes over up to as many empty levels that are spread over fewer than ten atoms.", "run_times": ["r²SCAN and HSE06 on the channel's crystal (8 atoms): 8 s on 16 vCPUs (Intel Xeon).", "melt, quench and vibrations of the glass with PET-MAD, 6 runs (108 atoms): 1,813 to 1,977 s each on 4 vCPUs (AMD EPYC, Intel Xeon).", "r²SCAN relaxation of the glass in the DFT code, 6 runs (108 atoms): 291 to 791 s each on 16 vCPUs (AMD EPYC).", "levels of the glass in the DFT code, once with HSE06 and twice with dielectric-dependent PBE0, 6 runs (108 atoms): 370 to 721 s each on 16 vCPUs (AMD EPYC, Intel Xeon).", "melt and quench of the insulator on the channel with PET-MAD, 10 runs (280 atoms): 692 to 1,632 s each on 16 vCPUs (AMD EPYC, Intel Xeon).", "r²SCAN relaxation of the stack in the DFT code, 10 runs (376 atoms): 277 to 539 s each on 16 vCPUs (AMD EPYC, Intel Xeon)."]}